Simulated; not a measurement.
{"what": "the Si 2p XPS line, atom by atom", "series": ["the Si 2p line in this stack, by the atom's bonds and depth, with typical atoms of the commonest and the most unlike bondings", "the Si 2p line of Si in each bonding at an interface, from that of the Si there, by the stack"], "stack": "Al₂O₃ on Si(001)", "model": "The clean cell has 255 atoms and is 10.9 × 10.9 Å in the plane. It repeats 17 Å of Si and 15 Å of amorphous Al₂O₃, with no vacuum. The cell is a periodic stack of 17 Å of Si(001), at its own r²SCAN lattice in the plane, and 15 Å of amorphous Al₂O₃, of about 3.2 g/cm³. The channel's two faces have 24 Si–O and 4 Si–H bonds, and 2 Si–Si between their own atoms. The film has just enough oxygen to close every shell. The learned potentials NEP89 and PET-MAD melted the film and cooled it over about 110 ps, with restraints that kept the faces' chosen bonds, the layers and a small dipole, and kept it from crystallising. It was chosen from several such quenches for a clean gap and a weak field in the channel, in r²SCAN. r²SCAN made and undid 12 defects in it, to let it settle, and relaxed its atoms and its period. A real interface has many local structures, and this is only one model. The disorder of so small a cell leaves a built-in field of about 0.7 V/nm in the film, in HSE06, which shifts its levels with depth.", "method": "XPS binding energies by ΔSCF in VASP 6.6.1, with plane waves to 420 eV and PAW potentials, in the screened hybrid HSE06, the meta-GGA r²SCAN and the GGA PBEsol, each self-consistent. A binding energy is the total energy with one core electron taken from one atom, less the ground state's, with the atoms held. The valence electrons relax about the hole. The hole is spherical and has no spin, and the other core electrons are frozen, so there are no multiplets, spin–orbit splittings, satellites or widths. The structures were relaxed beforehand in our DFT code's HSE06. The runs have the one k-point (¼, ¼, ¼). The electron leaves the cell, and the hole's periodic images are removed by this study's own solution of Komsa and Pasquarello's model, with the layers' calculated optical permittivities. That leaves a lone hole at its nearest interface, with the thick layer on each side going on for ever, and with any layer of under 8.5 Å between them as it is. No layer has free carriers. The PAW files are Al_GW, H, O and Si_GW. VASP's warning from BRMIX comes once, as a charged cell's run starts from neutral atoms' densities, and is harmless there. Where mixing didn't settle, a run went on by direct minimisation, and any error from FEXCP is that first try's.", "known_errors": "Against measurements, this study's HSE06 values (r²SCAN's at metals) were off on average by 0.32 eV (28.4%) in 55 shifts of atoms at interfaces or defects (with the right sign in 50 of the 51 of 0.3 eV or more), 0.33 eV (12.1%) in 16 shifts between layers (with the right sign in 16 of the 16 of 0.3 eV or more) and 0.42 eV (42% of a typical shift of 1 eV) in 38 lines counted from another element's or from a metal's Fermi level. Our marks are 25% with nine right signs in ten for each of the first two groups, and 0.5 eV for the third. By those, the first misses. Without GeO₂'s values, whose miss led us to change Ge's PAW file, the first group was 0.29 eV (26.6%) off, and the first misses. 49 more measured values have no calculated one. A measured peak's assignment to a bonding is itself often inferred, and some were measured on another shell, as Ga's and Ge's 3d. Of the shifts in the first two groups, Si's 36 were 0.20 eV (10.8%) off. As a test of the frozen core, HSE06's shifts between gas molecules were set against all-electron ΔSCF in PySCF: Si 2p was, on average over 5 shifts, 0.26 eV (12%) too large. In r²SCAN, a cell of twice the area moved six shifts in three clean stacks by up to 0.04 eV (4% of a shift of 1 eV), and a 4 × 4 mesh of k-points by up to 0.01. A shift between two layers includes this model's interface dipole. Its error can only be judged from the band offsets, which have the functional's own error too. In our DFT code's HSE06 its barrier for holes from Si into amorphous Al₂O₃, as a mean over its interfaces, is 0.44 eV (14%) under the median of 4 laboratories' measurements, which span 0.8 eV.", "conventions": "A shift is positive where the binding energy is higher, and counts from a layer's mean line in the clean stack: Si 2p from that of the Si. A mean line is that of the layer's regular inner atoms, with their mean initial state and the mean screening of up to three of them. A shift's initial-state part is that of the core's Kohn–Sham level in the ground state, and its final-state part is the rest, which comes from how the hole is screened. Each binding energy is calculated as a difference from the same line in a gas, and put on an absolute scale by the measured Si 2p at 107.3 eV in SiH₄ (as given in Ozaki, arXiv:1607.05544, 2016). A shift uses no measured value. The valence edge of Si is its bulk's, at the layer's middle in the clean stack, in each functional's own bands, and a crystal's includes spin–orbit coupling. Its distance from this cell's last filled level is our DFT code's, with r²SCAN's for PBEsol. A measurement from the Fermi level is higher by that level's height over the edge. An IAO charge is an atom's charge in our DFT code's intrinsic atomic orbitals, in HSE06, without the hole. Atoms keep their numbers in the clean stack. A depth counts from the plane that divides two layers, which an interface's own atoms can lie on either side of. Interface 1 is the upper (001) face of Si under Al₂O₃. Interface 2 is the lower (001) face of Si under Al₂O₃.", "mean_lines": [{"line": "Si 2p", "layer": "Si", "inner_atoms": 72, "of_which_a_hole_counts_in_the_mean": 1, "shift_eV": "the zero", "Si 2p binding energy from the valence edge of Si, eV": {"HSE06": 99.17, "r²SCAN": 99.29, "PBEsol": 99.62}, "standard_deviation_of_their_initial_state_shifts_in_PBEsol_eV": 0.08, "slope_of_the_layer's_initial_state_shifts_along_z_in_PBEsol_eV_per_nm": 0.03, "part of the line that is screening by the other layers, in the continuum model, eV": 0.02}], "atoms_with_a_hole": [{"atom": "Si98", "place": "0.7 Å into the Si from interface 1", "bonds_angstrom": {"O109": 1.664, "Si90": 2.335, "Si89": 2.365, "Si97": 2.387}, "iao_charge": 0.55, "Si 2p shift, eV": {"HSE06": 0.89, "r²SCAN": 0.9, "PBEsol": 0.79}, "parts_of_PBEsol's_shift_eV": {"initial_state": 0.53, "final_state": 0.26}}, {"atom": "Si103", "place": "0.7 Å into the Si from interface 1", "bonds_angstrom": {"H114": 1.475, "O106": 1.661, "Si92": 2.33, "Si93": 2.333}, "iao_charge": 0.66, "Si 2p shift, eV": {"HSE06": 0.84, "r²SCAN": 0.89, "PBEsol": 0.74}, "parts_of_PBEsol's_shift_eV": {"initial_state": 0.2, "final_state": 0.54}}, {"atom": "Si102", "place": "0.3 Å into the Si from interface 1", "bonds_angstrom": {"O113": 1.592, "O107": 1.73, "Si93": 2.386, "Si94": 2.417}, "iao_charge": 1.06, "Si 2p shift, eV": {"HSE06": 1.79, "r²SCAN": 1.82, "PBEsol": 1.59}, "parts_of_PBEsol's_shift_eV": {"initial_state": 1.01, "final_state": 0.58}}, {"atom": "Si8", "place": "0.6 Å into the Si from interface 2", "bonds_angstrom": {"H126": 1.493, "Si16": 2.344, "Si15": 2.344, "Si5": 2.402}, "iao_charge": 0.07, "Si 2p shift, eV": {"HSE06": 0.07, "r²SCAN": 0.09, "PBEsol": 0.03}, "parts_of_PBEsol's_shift_eV": {"initial_state": -0.16, "final_state": 0.19}}, {"atom": "Si13", "place": "1.7 Å into the Si from interface 2", "bonds_angstrom": {"Si6": 2.341, "Si22": 2.346, "Si5": 2.404, "Si21": 2.409}, "iao_charge": -0.13, "Si 2p shift, eV": {"HSE06": -0.17, "r²SCAN": -0.18, "PBEsol": -0.17}, "parts_of_PBEsol's_shift_eV": {"initial_state": -0.2, "final_state": 0.03}}, {"atom": "Si52", "place": "8.6 Å into the Si from interface 2", "bonds_angstrom": {"Si42": 2.351, "Si57": 2.356, "Si60": 2.362, "Si43": 2.363}, "iao_charge": 0.0, "Si 2p shift, eV": {"HSE06": 0.01, "r²SCAN": 0.01, "PBEsol": 0.0}, "parts_of_PBEsol's_shift_eV": {"initial_state": 0.0, "final_state": 0.0}}], "agreement_of_the_functionals_on_those_shifts": {"margin": 0.1, "all methods": {"on_each_atom's_sign": {"agree": 4, "disagree": 0, "too_close_to_tell": 2}, "on_each_pair's_order": {"agree": 13, "disagree": 0, "too_close_to_tell": 2}}, "r²SCAN against HSE06": {"on_each_atom's_sign": {"agree": 4, "disagree": 0, "too_close_to_tell": 2}, "on_each_pair's_order": {"agree": 13, "disagree": 0, "too_close_to_tell": 2}, "mean_difference": 0.0167, "mean_absolute_difference_as_percent_of_the_mean_size": 3.2, "mean_absolute_difference_in_changes_between_atoms_as_percent_of_their_mean_size": 3.0}, "PBEsol against HSE06": {"on_each_atom's_sign": {"agree": 4, "disagree": 0, "too_close_to_tell": 2}, "on_each_pair's_order": {"agree": 13, "disagree": 0, "too_close_to_tell": 2}, "mean_difference": -0.075, "mean_absolute_difference_as_percent_of_the_mean_size": 11.9, "mean_absolute_difference_in_changes_between_atoms_as_percent_of_their_mean_size": 10.1}}, "PBEsol's initial-state shifts of all the Si atoms, with no hole": [{"layer": "Si", "bonded_to": "two Si, one H and one O", "atoms": 2, "mean_eV": 0.33, "range_eV": [0.2, 0.45]}, {"layer": "Si", "bonded_to": "three Si and one H", "atoms": 2, "mean_eV": -0.21, "range_eV": [-0.25, -0.16]}, {"layer": "Si", "bonded_to": "two O and two Si", "atoms": 10, "mean_eV": 0.9, "range_eV": [0.4, 1.72]}, {"layer": "Si", "bonded_to": "three Si and one O", "atoms": 2, "mean_eV": 0.47, "range_eV": [0.41, 0.53]}, {"layer": "Si", "bonded_to": "four Si", "atoms": 88, "mean_eV": -0.04, "range_eV": [-0.61, 0.24]}], "median minutes for one hole on 32 CPUs, with each functional starting from the last one's orbitals": {"PBEsol": 3.4, "r²SCAN": 4.1, "HSE06": 19.3}, "run_times": ["single points of the ground state in VASP, in PBEsol, then r²SCAN, then HSE06 (255 atoms): 1,375 s on 32 vCPUs (Intel Xeon).", "single points with a core hole in VASP, in PBEsol, then r²SCAN, then HSE06, 6 runs (255 atoms): 1,291 to 2,009 s each on 32 vCPUs (AMD EPYC, Intel Xeon)."]}